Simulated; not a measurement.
{"formula": "LiCl·H2O", "space_group": "Cmcm", "property": "point defect", "of": {"defect": "O vacancy"}, "method": {"name": "DD-RSH-CAM supercell at one k-point, with the atoms held where r²SCAN left them after a search in PBEsol, and corrected for its size", "program": "VASP 6.6.1, with our DFT code for the band gap and the permittivities, and pydefect 0.10.1 for the correction", "known_error": "Seven anion vacancies' levels were 0.2 eV from measured ones on average."}, "notes": ["Charges from +2 to 0 were calculated, in a supercell of 80 atoms whose images lie 10.7 Å apart. There, at one mean-value k-point, away from Γ, VASP relaxed eight defect structures with PBEsol, and then, with r²SCAN, the best at each charge that the defect held. A relaxation stops, often at its first step in the second functional, once it is predicted to gain under 4 meV more in the first or 8 meV in the second, and that gain is counted. One that runs out of steps may have up to 50 meV left. The size correction (after Kumagai and Oba) uses a static permittivity of 8.6 to 9.5 by axis.", "Only the nearest neighbours are listed, so longer bonds may be left out.", "In our tests on nine oxides of Zn, Cd or main-group metals, DD-RSH-CAM's gap was always wider than the measured one, by 0.7 eV on average. So this gap may be too wide, and levels may lie nearer one edge or both than is given.", "The remaining notes are on the crystal's structure and ground state.", "The gap in r²SCAN is typically 20 to 30% too narrow, by our tests."], "caution": "Some of these results are doubtful; see the notes after them.", "values": {"host_band_gap_eV": 9.24, "stable_charges": [2, 0], "further_charges_may_be_stable": true, "transition_levels": [{"charges": "+2/0", "above_valence_band_eV": 3.54, "below_conduction_band_eV": 5.7}]}, "structure": {"cell": {"a": 7.592, "b": 7.681, "c": 7.591}, "sites": [["Li", "4a", 0, 0, 0], ["Li", "4c", 0, 0.3197, 0.25], ["O", "8f", 0, 0.2652, 0.507], ["H", "16h", 0.1004, 0.3147, 0.5705], ["Cl", "8g", 0.2389, 0.0248, 0.25]], "relaxed_in": "r²SCAN", "starting_structure": "a measured one from the Crystallography Open Database"}, "ground_state": {"method": "r²SCAN", "program": "our DFT code", "energy_above_hull_meV_per_atom": 0, "magnetic_order": "none"}, "notes_on_the_results": {"notes": ["VASP then ran DD-RSH-CAM on three of the defect's structures and on the perfect cell, with the atoms held. Those are the states that were stable in r²SCAN or might become so, and the hybrid hasn't tested any other charge. The valence-band top is the perfect cell's highest level, moved by r²SCAN's step from its k-point to the true top, and the gap of 9.2 eV is DD-RSH-CAM's by our DFT code. DD-RSH-CAM's share of exact exchange falls from 100% at short range to 39% at long range, which is the inverse of the crystal's electronic permittivity, and is half way between at 0.4 Å.", "As the Fermi level rises through the gap, the defect's charge goes from +2 to 0. (+2/0) lies 3.54 eV above the valence-band top and 5.70 eV below the conduction-band bottom. It takes more than one electron at once (negative U), and there the charge +1 lies 2.06 eV higher. No negative state was found to be stable in the gap.", "Counting from the valence-band top, the study from r²SCAN's energies, in HSE06's gap of 6.9 eV, has (+2/0) at 1.99 eV. That puts (+2/0) 4.95 eV below HSE06's conduction-band bottom.", "At a charge of +2, one H atom nearby moves 1.7 Å away from the site, and then has 2 Cl at 1.44 to 1.73 Å, while one other H atom moves 1.4 Å away from the site. At a charge of 0, its 2 nearest H (at first 0.98 Å away) move about 0.55 Å inwards.", "At a charge of +2, DD-RSH-CAM leaves a force of 1.3 eV/Å, net of any in the perfect cell, on an atom, so that state might gain up to some tenths of an eV by relaxing.", "No run was made at a negative charge, since the search stops where PBEsol shows no level of the defect's own for more electrons, so such a state isn't ruled out.", "The study in r²SCAN has these doubts, which the hybrid hasn't tested. With the Fermi level at the conduction-band bottom, Cl on O's site and a distant vacancy of Cl together cost 2.3 eV less, so there this vacancy may turn into such a pair."]}, "run_times": {"this_property": ["Our DFT code, r²SCAN DFPT permittivity and Born charges with their ground state (20 atoms, 36 k-points, further k-points of its own for the field's response): 9 s on 16 vCPUs (AMD EPYC).", "Our DFT code, RPA@r²SCAN dielectric matrix at one q-point with its ground state (20 atoms, 2 k-points, 923 empty bands, 150 eV screening cutoff): 11 s on 16 vCPUs (AMD EPYC).", "Our DFT code, DD-RSH-CAM single point (20 atoms, 32 k-points): 25 s on 16 vCPUs (AMD EPYC).", "Our DFT code, DD-RSH-CAM's screened stand-in single point with band energies (20 atoms, 32 k-points, bands at 1 k-point): 33 s on 16 vCPUs (AMD EPYC).", "Our DFT code, r²SCAN single point (20 atoms, 36 k-points): 7 s on 4 vCPUs (AMD EPYC).", "Our DFT code, HSE06 single point with band energies (20 atoms, 32 k-points, bands at 1 k-point): 22 s on 16 vCPUs (AMD EPYC).", "Our DFT code, r²SCAN single point with band energies (20 atoms, 108 k-points, bands at 4 k-points): 10 s on 4 vCPUs (AMD EPYC).", "Our DFT code, r²SCAN DFPT Γ-point phonons, permittivity and Born charges with their ground state (20 atoms, 36 k-points, further k-points of its own for the field's response): 22 s on 16 vCPUs (AMD EPYC).", "pydefect, finite-size charge corrections, 8 runs: 2 to 3 s each on 4 vCPUs, summing to 17 s.", "Its runs, timed or not, include those on the perfect crystal, and the semilocal search for the defect's structures."]}}